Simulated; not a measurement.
{"formula": "Sr4Ag", "space_group": "Fdd2", "property": "relaxed structure and formation energy", "method": {"name": "r²SCAN", "program": "dft", "known_error": "On alloys and other crystals with few anions or none in our tests, it missed measured formation enthalpies by 0.05 eV per atom and volumes by 1.5% on average. Its competing phases and elements may have used any of our builds. Put on one zero, their energies agreed within 0.13 meV per atom in nine of ten, but about one magnetic run in fifty ended in another state."}, "notes": ["A learned potential took the relaxation's first steps, and DFT finished it. No distortion of lower symmetry was looked for, except any that an order of spins or orbitals brings, so the crystal may be unstable against one.", "In our tests the cohesive energies of 22 transition metals missed by 0.4 eV per atom on average, and a compound carries its elements' errors in proportion.", "The states at the Fermi level are averaged over about 0.1 eV.", "A label such as Sr1 counts that element's sites, in the structure's order."], "values": {"formation_energy_eV_per_atom": null, "cohesive_energy_eV_per_atom": 2.1, "band_gap_eV": 0.0, "states_at_fermi_level_per_eV_per_atom": 0.78, "unenhanced_sommerfeld_coefficient_mJ_per_K2_per_mol_of_atoms": 1.84, "density_g_per_cm3": 3.08, "volume_Å3_per_atom": 49.37, "magnetic_order": "ferrimagnetic", "kind_of_order_is_decided_in_this_method": false, "net_moment_μB_per_formula_unit": 0.03, "dimensions_of_bonding": 3, "is_polar": true, "nearest_neighbours_Å": {"Sr–Ag": 3.15}, "neighbours": {"Sr1": "1 Ag at 3.15 Å", "Sr2": "2 Ag at 3.16 and 3.17 Å (130° apart)", "Ag": "6 Sr (2 at 3.15, 2 at 3.16 and 2 at 3.17 Å) [octahedron]"}, "energy_above_hull_meV_per_atom": null}, "structure": {"cell": {"a": 14.662, "b": 15.278, "c": 8.815}, "sites": [["Sr", "16b", 0.1199, 0.1659, 0], ["Sr", "16b", 0.1249, 0.1682, 0.4994], ["Ag", "8a", 0, 0, 0.5066]], "relaxed_in": "r²SCAN", "before_relaxation": {"source": "a calculated one from the Alexandria database", "space_group": "Fdd2", "cell": {"a": 14.586, "b": 15.298, "c": 8.789}, "sites": [["Sr", "16b", 0.121, 0.1652, 0], ["Sr", "16b", 0.1243, 0.169, 0.4956], ["Ag", "8a", 0, 0, 0.5044]]}}, "notes_on_the_results": {"notes": ["The energy above the hull has no value, since the competing phases weren't searched for spins that no one atom holds, which could lower them too. Nor were the elements, so the formation energy, which such spins could change by much of its size, has no value either.", "The magnetic order is undecided, since the lowest states are too close to rank with confidence. The spin density's absolute value adds up to 1.65 μB per formula unit, and the moments within atomic spheres, without their signs, to 0.05. Before it's relaxed, this state lies 10.4 meV per atom below the one without spin. Another pattern of the spins is too close in energy to rank, so the pattern is in doubt, and with it the bands near the Fermi level. DFT often gives a metal weak moments that the real one lacks, so this one's may not be real.", "The lowest antiferromagnetic state lies 0.9 meV per atom above this one, with the full k-points and before either is relaxed."]}, "run_times": {"relaxation_and_ground_state": ["The learned potential PET-MAD, first guess at the structure, which DFT may not use (10 atoms): 13 s on 4 vCPUs (AMD EPYC).", "r²SCAN single point, 16 runs: from 23 s (10 atoms, 32 k-points, light settings) to 8.7 min (10 atoms, 6×6×6 k-mesh, spin-polarised) on 4 vCPUs, summing to 70 min.", "r²SCAN single point, 3 runs: from 20 s (10 atoms, 4×4×4 k-mesh, light settings) to 16 min (20 atoms, 108 k-points, spin-polarised) on 16 vCPUs, summing to 17 min.", "r²SCAN relaxation, 2 runs (10 atoms): 1.9 min (105 k-points, 5 steps) and 12 min (6×6×6 k-mesh, spin-polarised, 4 steps) on 4 vCPUs.", "r²SCAN relaxation (10 atoms, 6×6×6 k-mesh, 3 steps): 3 s on one H100 GPU.", "r²SCAN single point with band energies (10 atoms, 6×6×6 k-mesh, bands at 95 k-points, spin-polarised): 9.9 min on 4 vCPUs (Intel Xeon).", "Together these used 11 vCPU-hours and 3 s of an H100."]}}